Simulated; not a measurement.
{"formula": "CdCr2S4", "space_group": "Fd-3m", "property": "sound speeds, the Debye temperature, and rough estimates of the thermal conductivity", "method": {"name": "Christoffel's equation for sound, starting from the crystal as relaxed in BEEF-vdW", "program": "VASP 6.6.1", "run_in": "BEEF-vdW", "by_quantity": ["Debye temperature, longitudinal speed of sound, transverse speed of sound: BEEF-vdW, from the elastic constants"], "in_general": "The elastic constants, from strained cells in the ground state's own method, give the speeds and the Debye temperature. Cahill's model gives the conductivity of a glass, and Slack's formula a rough one for the crystal, with no scattering calculated and the anharmonicity guessed from Poisson's ratio. In our test on 51 measured crystals, with r²SCAN's elastic constants, Slack's was typically off by a factor of 2.6, either way. The ground state's own program gives the stresses. Our own scripts fit the elastic constants to them, and apply the published formulas."}, "structure": {"origin_choice": 2, "cell": {"a": 10.381}, "sites": [["Cd", "8a", 0.125, 0.125, 0.125], ["Cr", "16d", 0.5, 0.5, 0.5], ["S", "32e", 0.2659, 0.2659, 0.2659]], "relaxed_in": "BEEF-vdW", "starting_structure": "a measured one from the Crystallography Open Database"}, "values": {"longitudinal_sound_speed_of_a_polycrystal_in_km/s": 5.35, "shear_sound_speed_of_a_polycrystal_in_km/s": 2.73, "Debye_mean_of_the_sound_speeds_in_km/s": 3.03, "highest_sound_speed_in_any_direction_in_km/s": 5.65, "lowest_sound_speed_in_any_direction_in_km/s": 2.21, "acoustic_impedance_of_a_polycrystal_in_MRayl": 21.9, "Debye_temperature_from_the_elastic_constants_in_K": 332, "least_lattice_thermal_conductivity_at_300_K_by_Cahill's_model_in_W/(m_K)": 0.74, "lattice_thermal_conductivity_at_300_K_by_Slack's_formula_in_W/(m_K)": 2.3}, "notes_on_the_results": {"notes": ["Sound, from the elastic constants by VASP's BEEF-vdW: in a polycrystal 5.35 km/s lengthwise and 2.73 in shear, from a bulk modulus of 76.6 GPa, a shear modulus of 30.4 GPa and a density of 4.09 g/cm³. Its acoustic impedance is 21.9 MRayl.", "The three waves' speeds in km/s are 5.02, 3.14 and 3.14 along a. Over all directions they range from 2.21 to 5.65.", "Debye temperature: 332 K, from a mean speed of 3.03 km/s, which is over the single crystal's directions and weights the slowest waves most.", "Cahill's model gives 0.74 W/(m K) at 300 K for the conductivity that its lattice would have as a glass, which is roughly the least that it could have.", "Slack's formula gives 2.3 W/(m K) at 300 K, for 14 atoms in the primitive cell and a Grüneisen parameter of 1.94, which is only guessed from Poisson's ratio, 0.32. No scattering of phonons was calculated."]}, "run_times": {"this_calculation": ["The learned potential PET-OMat, finite-difference Hessian to precondition DFT's relaxation, 3 runs (14 atoms): 9 s each on 4 vCPUs (AMD EPYC), summing to 27 s.", "VASP, BEEF-vdW relaxation in a fixed cell for the elastic constants, 3 runs (14 atoms, 6×6×6 k-mesh, spin-polarised): from 3.4 min (1 step) to 25 min (3 steps) on 16 vCPUs (AMD EPYC), summing to 46 min.", "Together these used 12 vCPU-hours."]}}